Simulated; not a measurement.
{"formula": "NaAlF4", "space_group": "Cmcm", "property": "Seebeck coefficient against doping and temperature", "of": {"carriers": "electrons"}, "method": {"name": "Boltzmann equation at a constant relaxation time, on r²SCAN's bands with spin–orbit coupling", "program": "The DFT code and BoltzTraP2 26.3.1", "known_error": "In our only tests with gaps over 1 eV in r²SCAN, on three oxides and TiCoSb, whose gaps reach 2.2 eV, it fell short of all 14 measured coefficients, typically by a third."}, "notes": ["BoltzTraP2 interpolated the bands from 194 k-points that symmetry leaves distinct, and misses further points near the edges by about 1 meV.", "Each mass is that of one parabolic band with as many electrons and the same conductivity or Seebeck coefficient.", "The values without an axis are for grains of all orientations side by side.", "While one sign of carrier conducts, the coefficient depends on how the relaxation time changes with energy, and not on its length. The second set of values has scattering in proportion to the density of states, which in doped crystals missed measurements by more, nearly always falling short, and sometimes had the wrong sign.", "The highest power factor is sought among the dopings of 10¹⁷ to 10²¹ per cm³ that give the coefficient the carriers' own sign, and leave the Fermi level within 0.5 eV of the gap.", "Doping only moves the Fermi level in the static crystal's bands, which is crude at 10²¹ per cm³. Phonon drag and polarons are left out, and whether the crystal can be so doped or so heated isn't calculated.", "The remaining notes are on the crystal's structure and ground state.", "The gap of a halide in r²SCAN is typically 25 to 35% too narrow, by our tests."], "caution": "Some of these results are doubtful; see the notes after them.", "values": {"net_doping_per_cm3": [1e+18, 1e+19, 1e+20, 1e+21], "seebeck_coefficient_microvolt_per_K": {"300 K": [-424, -231, -78, null], "600 K": [-513, -317, -138, null], "900 K": [-566, -369, -182, null]}, "seebeck_coefficient_with_scattering_by_density_of_states_microvolt_per_K": {"300 K": [-375, -188, -54, null], "600 K": [-466, -272, -103, null], "900 K": [-519, -322, -141, null]}, "seebeck_coefficient_by_axis_microvolt_per_K": {"a": {"300 K": [-424, -231, -78, null], "600 K": [-513, -317, -138, null], "900 K": [-566, -369, -182, null]}, "b": {"300 K": [-424, -231, -78, null], "600 K": [-513, -317, -138, null], "900 K": [-566, -369, -182, null]}, "c": {"300 K": [-424, -231, -78, null], "600 K": [-513, -317, -138, null], "900 K": [-566, -369, -182, null]}}, "conductivity_over_relaxation_time_1e18_per_ohm_m_s": {"300 K": [0.048, 0.48, 4.7, null], "600 K": [0.047, 0.47, 4.7, null], "900 K": [0.047, 0.47, 4.6, null]}, "conductivity_over_relaxation_time_by_axis_1e18_per_ohm_m_s": {"a": {"300 K": [0.049, 0.49, 4.8, null], "600 K": [0.048, 0.48, 4.7, null], "900 K": [0.047, 0.47, 4.7, null]}, "b": {"300 K": [0.048, 0.48, 4.7, null], "600 K": [0.047, 0.47, 4.7, null], "900 K": [0.047, 0.46, 4.6, null]}, "c": {"300 K": [0.048, 0.48, 4.7, null], "600 K": [0.047, 0.47, 4.6, null], "900 K": [0.046, 0.46, 4.6, null]}}, "fermi_level_above_the_conduction_band_bottom_eV": {"300 K": [-0.06, 0.0, 0.13, null], "600 K": [-0.18, -0.05, 0.11, null], "900 K": [-0.32, -0.13, 0.08, null]}, "conductivity_mass_in_electron_masses": {"300 K": [0.59, 0.59, 0.6, null], "600 K": [0.59, 0.6, 0.6, null], "900 K": [0.6, 0.6, 0.61, null]}, "seebeck_mass_in_electron_masses": {"300 K": [0.58, 0.58, 0.59, null], "600 K": [0.58, 0.58, 0.59, null], "900 K": [0.59, 0.59, 0.59, null]}, "highest_power_factor_over_relaxation_time_1e10_W_per_m_K2_s": {"300 K": 3.2, "600 K": 9.0, "900 K": 16}, "doping_at_that_power_factor_per_cm3": {"300 K": 4e+19, "600 K": 1e+20, "900 K": 2e+20}, "seebeck_coefficient_at_that_power_factor_microvolt_per_K": {"300 K": -130, "600 K": -131, "900 K": -134}, "gap_of_these_bands_eV": 7.74}, "structure": {"cell": {"a": 3.622, "b": 14.913, "c": 5.251}, "sites": [["Na", "4c", 0, 0.3046, 0.25], ["Al", "4c", 0, 0.0852, 0.25], ["F", "4a", 0, 0, 0], ["F", "4c", 0, 0.581, 0.25], ["F", "8f", 0, 0.1701, 0.487]], "relaxed_in": "r²SCAN", "starting_structure": "a measured one from the Crystallography Open Database"}, "ground_state": {"method": "r²SCAN", "program": "dft", "energy_above_hull_meV_per_atom": 2, "magnetic_order": "none"}, "notes_on_the_results": {"notes": ["The bands have a gap of 7.74 eV, against a gap of 7.74 eV without spin–orbit coupling.", "Within 0.3 eV of their bottom, the conduction bands have minima at Γ (one valley).", "A null Seebeck coefficient at one doping is where the Fermi level would lie over 0.5 eV beyond the gap, which wasn't calculated."]}, "run_times": {"this_property": ["r²SCAN+SOC single point with band energies, 3 runs (12 atoms, 80 k-points): from 7 s (bands at 25 k-points) to 14 s (bands at 143 k-points) on 16 vCPUs (AMD EPYC), summing to 29 s.", "BoltzTraP2, band interpolation and Boltzmann transport (12 atoms, 11 bands, 194 irreducible k-points): 12 s on 4 vCPUs (Intel Xeon).", "BoltzTraP2, band interpolation and search for valleys (12 atoms, 11 bands, 194 irreducible k-points): 5 s on 4 vCPUs (Intel Xeon).", "Together these used 8.9 vCPU-minutes."]}}